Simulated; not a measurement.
{"formula": "BaO", "space_group": "Fm-3m", "property": "lattice thermal conductivity", "of": {"temperature_K": 300}, "method": {"name": "the phonons' Boltzmann equation with three-phonon, four-phonon and isotope scattering, and wave-like tunnelling between branches, on forces from r²SCAN", "program": "The DFT code, phono3py 4.13 and FourPhonon 1.3, with our own scripts for the force constants", "known_error": "In our tests near 300 K, some in PBEsol, crystals that were too anharmonic for this method or had imaginary modes came out at 0.3 to 4 times the measured value."}, "notes": ["Wavevectors q are in the reciprocal axes of the conventional cell.", "The remaining notes are on the crystal's structure and ground state.", "The gap in r²SCAN is typically 20 to 30% too narrow, by our tests."], "caution": "Some of these results are doubtful; see the notes after them.", "structure": {"cell": {"a": 5.544}, "sites": [["Ba", "4a", 0, 0, 0], ["O", "4b", 0.5, 0.5, 0.5]], "relaxed_in": "r²SCAN", "starting_structure": "a measured one from the Crystallography Open Database"}, "values": {"conductivity_W_per_m_K": null}, "ground_state": {"method": "r²SCAN", "program": "dft", "energy_above_hull_meV_per_atom": 0, "magnetic_order": "none"}, "notes_on_the_results": {"notes": ["The conductivity isn't settled, since at 300 K the calculated widths of its phonons are on average 9.9% of their frequencies, and we trust this perturbation theory only up to 8%. The fitted force constants give no imaginary phonon.", "The solution itself came to 3.32 W/(m K), as a mean over directions. That and the figures below may be far off, and count as no values. In our tests, crystals that were too anharmonic mostly came out at 0.4 to 0.9 times their measured conductivities, but CuI at 4 times. The force constants were fitted to the forces in 72 randomly displaced supercells, with Born charges found by perturbation theory with r²SCAN.", "The heat capacity is 1.83 MJ/(m³ K). In displacements as large as classical thermal motion's, the cubic forces are 20% of the harmonic ones. The strongest bonds set that figure, which says little of a loosely held atom. Over all the modes, most of which carry little heat, the phonons' widths are on average 9.9% of their frequencies. Four-phonon collisions make 21% of the scattering of those that carry the heat.", "Half of the heat is carried by phonons below 71 cm⁻¹, and nine tenths below 290, in a spectrum that reaches 404. Half is carried by free paths of over 5.0 nm, in modes that hold 5.9% of the heat capacity. Half is carried by phonons that are faster than 2.3 km/s, and half by those that live longer than 2.4 ps. These medians follow whichever modes still carry the heat, so more scattering can raise them.", "By frequency, in steps of 50 cm⁻¹ from zero, the shares of the heat are 38, 30, 11, 7, 1, 4 and 5%, with 4% above 350. By branch, counted from the lowest at each wavevector, they are 14, 35, 29, 4, 4 and 14%.", "These are the 8 modes with the largest shares of the heat on this mesh of 9,261 wavevectors, each with its number of equivalent wavevectors, its frequency, speed and lifetime, and their joint share: branch 3 at q = (1/21, 1/21, 1/21), ×8, 22 cm⁻¹, 4.5 km/s, 91 ps, 8.9%; branch 2 at q = (2/21, 0, 0), ×6, 14 cm⁻¹, 2.3 km/s, 170 ps, 3.1%; branch 1 at q = (2/21, 0, 0), ×6, 14 cm⁻¹, 2.3 km/s, 170 ps, 3.1%; branch 2 at q = (2/21, 2/21, 0), ×12, 19 cm⁻¹, 2.3 km/s, 82 ps, 2.5%; branch 3 at q = (2/21, 2/21, 0), ×12, 36 cm⁻¹, 4.4 km/s, 21 ps, 2.3%; branch 3 at q = (1/7, 1/21, 1/21), ×24, 42 cm⁻¹, 4.3 km/s, 9.3 ps, 1.8%; branch 2 at q = (4/21, 2/21, 0), ×24, 30 cm⁻¹, 2.2 km/s, 36 ps, 1.6%; branch 1 at q = (1/7, 1/21, 1/21), ×24, 22 cm⁻¹, 2.2 km/s, 21 ps, 1.1%. The modes nearest Γ also stand for the longer waves that the mesh misses, so their shares, and those of the lowest frequencies, depend on the mesh. The four-phonon rates are sampled at random, so the lifetime and share of a mode that is scattered mostly that way can be far off.", "It would be 29% higher without four-phonon scattering, the same with one isotope of each element, and 3% lower by relaxation times, which treat every collision as resisting the flow. Tunnelling between modes gives 5% of it, or 0.18 W/(m K), which is left out of the shares of the heat above. Tunnelling isn't calculated again for any figure in grains, with one isotope or without four-phonon scattering. Our own correction for the longest sound waves, which phono3py's mesh samples poorly, gives 8% of the conductivity. In grains of 100 nm, whose walls scatter every phonon, it is 2.59 W/(m K), or 78% as much.", "At 300 K its phonons are strongly damped. Heat then also shifts their frequencies, which is left out, and can change the value by a third or more.", "A separate calculation of its harmonic spectrum, by frozen waves, found no imaginary mode at its own wavevectors."]}, "run_times": {"this_property": ["Drawing of randomly displaced supercells: 1 s on 4 vCPUs (AMD EPYC).", "r²SCAN single point, 76 runs: from 4 s (16 atoms, 8 k-points) to 42 s (32 atoms, 12 k-points) on 4 vCPUs, summing to 13 min.", "r²SCAN DFPT permittivity and Born charges with their ground state (2 atoms, 7×7×7 k-mesh): 3 s on 4 vCPUs (Intel Xeon).", "phono3py and FourPhonon, phonon Boltzmann transport with three-phonon scattering and randomly sampled four-phonon processes, after a fit of force constants to given forces (2 atoms, 9,261 three-phonon q-points): 96 s on 16 vCPUs (Intel Xeon).", "Together these used 77 vCPU-minutes."]}}